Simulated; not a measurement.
{"formula": "Tl2AgGaF6", "space_group": "Fm-3m", "property": "relaxed structure and formation energy", "method": {"name": "r²SCAN", "program": "our DFT code", "known_error": "On oxides and halides in our tests, it missed measured formation enthalpies by 0.07 eV per atom and volumes by 1% on average. Its competing phases and elements may have used any of our builds. Put on one zero, their energies agreed within 0.13 meV per atom in nine of ten, but about one magnetic run in fifty ended in another state."}, "notes": ["A learned potential took the relaxation's first steps, and DFT finished it. No distortion of lower symmetry was looked for, except any that an order of spins or orbitals brings, so the crystal may be unstable against one.", "The values with spin–orbit coupling rest on a further run, with no atom moved. All the others leave it out. In our tests on six compounds, our DFT code and VASP differed by 0.01 eV per atom on average in the coupling's effect on the formation energy.", "The hull is built from a list of measured and predicted phases of these elements, in the same method. Most of those were relaxed by a learned potential and then loosely by DFT, which in a few left the potential's cell as it was.", "In our tests the cohesive energies of 22 transition metals missed by 0.4 eV per atom on average, and a compound carries its elements' errors in proportion.", "Without spin–orbit coupling, which lowers free atoms of Tl, Pb, Bi and Po, the cohesive energy is too high.", "The formation energy is relative to hcp Tl, fcc Ag, α-Ga and F₂ molecules.", "Our list of phases has no other structure of this formula, so none was compared.", "r²SCAN puts Cu's and Ag's filled d levels too high, so such a compound's gap is typically 1 to 2 eV too narrow, and can close.", "With spin–orbit coupling a gap in r²SCAN is usually too narrow, so it needn't be nearer the real one than the gap without."], "structure": {"cell": {"a": 8.601}, "sites": [["Tl", "8c", 0.25, 0.25, 0.25], ["Ag", "4a", 0, 0, 0], ["Ga", "4b", 0.5, 0.5, 0.5], ["F", "24e", 0.2796, 0, 0]], "relaxed_in": "r²SCAN", "before_relaxation": {"source": "a calculated one from the Alexandria database", "space_group": "Fm-3m", "cell": {"a": 8.771}, "sites": [["Tl", "8c", 0.25, 0.25, 0.25], ["Ag", "4a", 0, 0, 0], ["Ga", "4b", 0.5, 0.5, 0.5], ["F", "24e", 0.2798, 0, 0]]}}, "values": {"formation_energy_eV_per_atom": -2.231, "energy_above_hull_meV_per_atom": 0, "cohesive_energy_eV_per_atom": 3.75, "band_gap_eV": 3.24, "gap_is_direct": true, "least_direct_gap_eV": 3.24, "density_g_per_cm3": 7.31, "volume_Å3_per_atom": 15.91, "magnetic_order": "none", "formation_energy_with_spin_orbit_eV_per_atom": -2.189, "band_gap_with_spin_orbit_eV": 3.02, "least_direct_gap_with_spin_orbit_eV": 3.02, "dimensions_of_bonding": 3, "is_polar": false, "nearest_neighbours_Å": {"Ga–F": 1.9, "Ag–F": 2.4, "Tl–F": 3.05}, "neighbours": {"Tl": "12 F at 3.05 Å [TlF₁₂ cuboctahedron]", "Ag": "6 F at 2.40 Å [AgF₆ octahedron]", "Ga": "6 F at 1.90 Å [GaF₆ octahedron]", "F": "1 Ga at 1.90 Å, 1 Ag at 2.40 Å (Ga–F–Ag 180°) and 4 Tl at 3.05 Å"}, "shortest_distances_of_other_pairs_Å": {"Tl–Ag": 3.72, "Tl–Ga": 3.72}, "lowest_mixture_of_other_formulas": [{"formula": "Tl3GaF6", "space_group": "C2/c", "share_of_atoms": 0.417, "formation_energy_eV_per_atom": -2.367, "structure_is_from": "our own calculations"}, {"formula": "TlGaF4", "space_group": "C2/c", "share_of_atoms": 0.35, "formation_energy_eV_per_atom": -2.636, "structure_is_by_analogy": true}, {"formula": "TlAg2F5", "space_group": "Pnma", "share_of_atoms": 0.133, "formation_energy_eV_per_atom": -1.617, "structure_is_from": "Alexandria"}, {"formula": "Ag2F", "space_group": "P-3m1", "share_of_atoms": 0.1, "formation_energy_eV_per_atom": -0.847, "structure_is_from": "the Materials Project"}], "energy_above_that_mixture_meV_per_atom": -22}, "notes_on_the_results": {"notes": ["Through its 12 F, Tl shares faces with 6 Tl, 4 Ag and 4 Ga, and corners with 12 Tl. Through its 6 F, Ag shares faces with 8 Tl, and corners with 6 Ga. Through its 6 F, Ga shares faces with 8 Tl, and corners with 6 Ag.", "The relaxed crystal is itself among the listed phases, one from OQMD.", "No moments survive from a start with parallel spins.", "The band gap is direct, at X."]}, "run_times": {"relaxation_and_ground_state": ["The learned potential PET-MAD, first guess at the structure, which DFT may not use (10 atoms): 12 s on 4 vCPUs (AMD EPYC).", "Our DFT code, r²SCAN single point, 2 runs (10 atoms, 4×4×4 k-mesh): 8 s and 13 s (spin-polarised) on 4 vCPUs (Intel Xeon).", "Our DFT code, r²SCAN relaxation, 2 runs (10 atoms): 10 s (4×4×4 k-mesh, 5 steps) and 12 s (6×6×6 k-mesh, 2 steps) on 4 vCPUs (Intel Xeon).", "Our DFT code, r²SCAN single point with band energies, 3 runs (10 atoms, 4×4×4 k-mesh): from 8 s (bands at 17 k-points) to 13 s (bands at 32 k-points) on 4 vCPUs (Intel Xeon), summing to 31 s.", "Our DFT code, r²SCAN+SOC single point with band energies (10 atoms, 4×4×4 k-mesh, bands at 7 k-points): 17 s on 4 vCPUs (Intel Xeon).", "Our DFT code, r²SCAN+SOC single point with band energies (10 atoms, 4×4×4 k-mesh, with a search for the band edges over many further k-points): 7 s on 16 vCPUs (Intel Xeon).", "Together these used 8.7 vCPU-minutes."]}}